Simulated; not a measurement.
{"material": "amorphous SiO₂/largely crystalline HfO₂ with an oxide layer of 75% In and 25% Lu", "family": "dipole layers between amorphous silica and largely crystalline hafnia", "design": {"dopant": "In", "codopant": "Lu", "share": 25}, "added_cations_1e14_per_cm2": {"In": 5.44, "Lu": 1.81}, "method": "Learned potentials made this structure. NEP89 quenched the two films, and PET-MAD relaxed them, and then, with every mass set to 25 u, melted the middle of the stack at 5000 K, held it at 3200 K for 4.5 ps, cooled it to 1400 K in 9 ps and then to 100 K, and relaxed it. r²SCAN at 500 eV (PAW, Γ point, dipole correction) then relaxed it for up to 12 steps, towards 0.12 eV/Å. Atoms tagged 0 stayed where the potentials put them, and those tagged 2 moved as one body. The undoped stacks' and crystalline oxides' values were calculated beforehand in the DFT code, with the same PAW files. A threshold shift is the vacuum step of a blank, which is the same stack with a layer of HfO₂, less this stack's.", "check_against_measurements": "This method missed its check: for six elements, differences between mean shifts were 0.32 V off, where 0.25 was allowed and predicting no change gives 0.44. That supports a large change's direction, and not its size. The other quantities are unchecked. No measured shift was compared for In. No measured shift was compared for Lu.", "limits": "There is no silicon channel, gate metal or fixed charge, and the layer was put at the interface by hand. The potentials have no explicit long-range electrostatics. PET-MAD's energies favour large dipoles more than r²SCAN's do, so it probably exaggerates differences between layers. The slab's free faces can set its gap. The melt's height is fixed by an assumed volume for each oxide, which the added thickness mostly repeats.", "note": "This is one small glass. Its step scatters from glass to glass by 0.6 to 1.2 V, depending on the layer, so only the mean of many is a prediction. A state's shares are as the DFT code divides it among the atoms, and another division would give other shares.", "zero_of_the_shifts": "The blank only adds HfO₂ to HfO₂, which should shift nothing, yet its vacuum step lies 0.26 ± 0.05 V from that of the stack with no layer, for an unknown cause. So the zero of these shifts is unsure by about that much, and those from the blank were mostly more negative than the measured ones. This layer's mean shift is negative from the blank and positive from the stack with no layer, so the calculation doesn't show which way it moves a threshold.", "threshold_shift_of_all_cells_V": {"mean": -0.205, "standard_error": 0.072, "cells": 127, "mean_from_the_stack_with_no_layer": 0.057}, "r2SCAN": {"vacuum_step_hafnia_less_silica_eV": -0.906, "slab_gap_eV": 3.176, "highest_filled_state_shares": {"Si": 0.0, "O": 0.95, "Hf": 0.04, "In": 0.0, "Lu": 0.0}, "lowest_empty_state_shares": {"Si": 0.04, "O": 0.55, "Hf": 0.06, "In": 0.36, "Lu": 0.0}, "threshold_shift_V": -1.006, "largest_force_left_eV_per_angstrom": 0.086, "dopants": {"In": {"effective_coordination_number": 5.14, "oxygen_bond_angstrom": 2.158, "share_of_its_oxygens_on_Si": 0.36, "share_of_its_oxygens_on_Hf": 0.72}, "Lu": {"effective_coordination_number": 4.82, "oxygen_bond_angstrom": 2.177, "share_of_its_oxygens_on_Si": 0.4, "share_of_its_oxygens_on_Hf": 0.6}}, "Si_O_Si_bridges": 44, "oxygens_on_one_Si": 9, "O_O_bonds": 0}, "structure_from_the_learned_potentials": {"cell_angstrom": [10.5, 10.5, 29.0], "elements": "Si Si O O O O Si Si O Si Si Si O O Si O O O O O Si Si Si O Si Si O O Si Si O Si O O O O O Si Si O O O O O O O O O O O Si O Si O O O Si O O O Si O O O O O O O O Si Si O O O O O O O O Hf Hf O Hf Hf O O Hf O O Hf Hf O O O Hf O O O O O O O Hf O O Hf Hf Hf Hf O O Hf Hf O O O Hf Hf O O O O O O Hf O O Hf Hf O O O O Hf O O Hf O O O Hf O Hf O O O In O O In In O In In O O In O O Lu O O O Lu", "tags": "01010001011101111101010101100000111011110001101110110101101000011001101012222211222222211221121212121111111222211221222111212212121221111122111111111111111111111111", "positions_angstrom": [[0.085, 1.847, 6.412], [1.054, 8.207, 9.481], [5.733, 1.923, 9.074], [0.183, 2.461, 12.27], [9.48, 2.924, 5.78], [9.494, 8.159, 6.352], [8.336, 3.964, 6.407], [7.989, 7.946, 15.338], [6.788, 7.422, 6.122], [3.349, 2.412, 11.441], [6.877, 1.899, 10.211], [2.216, 10.042, 11.884], [6.843, 3.628, 5.833], [2.9, 6.451, 11.589], [4.027, 7.64, 11.454], [2.674, 3.683, 12.148], [5.244, 6.994, 12.317], [6.626, 8.865, 12.307], [8.656, 5.58, 6.303], [9.056, 9.072, 15.894], [0.212, 9.227, 6.703], [10.177, 3.811, 11.62], [4.4, 2.756, 8.679], [8.857, 1.664, 15.488], [8.275, 7.118, 6.784], [8.636, 7.66, 9.921], [1.513, 9.127, 10.738], [4.267, 8.167, 5.34], [3.259, 9.254, 6.091], [3.869, 7.798, 8.459], [1.657, 8.867, 5.979], [5.261, 3.991, 6.094], [5.514, 0.88, 14.534], [7.813, 6.814, 11.072], [2.298, 5.358, 13.908], [4.216, 2.88, 5.469], [3.622, 9.11, 12.147], [5.286, 2.343, 13.791], [6.968, 7.158, 12.448], [3.657, 3.133, 10.024], [1.594, 2.156, 5.863], [10.28, 0.24, 6.216], [2.362, 7.375, 8.887], [4.567, 7.894, 9.937], [8.71, 10.5, 12.752], [8.092, 7.309, 8.404], [8.348, 1.652, 9.57], [2.595, 0.997, 11.227], [6.819, 3.331, 11.027], [3.715, 9.208, 7.661], [7.277, 3.984, 12.443], [8.379, 9.206, 10.366], [5.203, 6.975, 6.019], [6.658, 5.392, 12.979], [8.313, 3.641, 7.988], [4.639, 2.011, 12.337], [7.689, 9.952, 11.671], [0.012, 2.103, 8.013], [10.249, 7.329, 9.922], [4.516, 6.73, 7.459], [3.172, 1.799, 6.14], [5.078, 5.465, 5.394], [3.427, 1.845, 7.751], [0.604, 5.149, 11.798], [9.942, 3.692, 10.023], [3.462, 0.288, 5.583], [4.916, 3.97, 7.706], [6.807, 2.961, 13.642], [6.68, 0.626, 11.163], [9.313, 2.744, 8.881], [2.112, 5.197, 12.302], [0.502, 9.185, 8.321], [4.389, 3.587, 14.366], [4.528, 4.124, 21.847], [2.052, 2.369, 23.605], [4.861, 5.874, 23.658], [10.11, 2.367, 23.659], [2.052, 5.872, 23.605], [6.216, 4.737, 18.186], [2.223, 3.954, 15.466], [3.418, 9.371, 22.132], [7.301, 9.373, 23.603], [6.006, 7.62, 23.233], [0.754, 4.116, 23.234], [4.528, 0.622, 21.848], [2.0, 7.622, 21.646], [0.753, 7.618, 23.233], [0.759, 9.344, 19.426], [8.91, 7.608, 18.308], [0.756, 0.617, 23.234], [8.669, 9.37, 22.131], [0.887, 2.584, 18.878], [1.101, 2.147, 15.144], [9.78, 0.618, 21.847], [4.739, 2.259, 17.894], [7.251, 7.618, 21.646], [6.016, 9.465, 19.884], [2.052, 9.369, 23.605], [3.238, 9.303, 20.003], [7.302, 5.873, 23.606], [0.511, 4.386, 16.414], [3.319, 7.704, 17.959], [7.508, 3.951, 19.512], [8.733, 4.035, 17.782], [3.744, 4.056, 18.356], [1.872, 7.566, 19.444], [2.12, 4.13, 19.546], [3.417, 5.873, 22.132], [6.003, 0.62, 23.234], [4.86, 9.37, 23.658], [7.298, 2.369, 23.603], [4.605, 9.298, 18.496], [9.827, 9.356, 17.9], [10.111, 5.868, 23.656], [2.001, 4.12, 21.648], [6.641, 8.998, 15.491], [8.667, 2.367, 22.133], [8.668, 5.868, 22.131], [4.858, 2.374, 23.66], [8.54, 9.461, 19.951], [3.089, 2.306, 20.082], [8.118, 5.841, 20.045], [9.778, 4.116, 21.848], [8.523, 2.258, 20.031], [3.418, 2.373, 22.131], [7.25, 0.62, 21.647], [0.766, 7.789, 17.177], [6.003, 4.122, 23.235], [7.241, 0.639, 16.088], [7.248, 4.122, 21.649], [0.833, 5.779, 19.13], [2.001, 0.623, 21.647], [9.779, 7.619, 21.844], [7.371, 7.728, 19.571], [3.337, 2.524, 16.398], [3.24, 5.979, 19.989], [7.219, 0.631, 19.522], [3.38, 0.595, 18.165], [4.529, 7.622, 21.845], [10.11, 9.368, 23.658], [1.81, 0.747, 19.436], [2.953, 5.614, 16.415], [4.539, 5.871, 17.758], [6.045, 2.366, 19.466], [5.779, 7.486, 18.35], [1.448, 10.253, 13.266], [4.653, 5.676, 14.097], [7.894, 7.42, 13.79], [8.842, 4.222, 12.445], [9.97, 5.953, 17.45], [2.446, 7.673, 15.949], [5.85, 0.307, 17.718], [2.312, 0.728, 16.074], [10.151, 2.456, 17.055], [8.407, 0.436, 17.815], [0.683, 0.459, 17.422], [4.909, 9.313, 14.233], [3.825, 7.54, 14.404], [3.461, 9.598, 15.856], [7.185, 4.495, 16.257], [6.322, 2.472, 16.546], [5.527, 5.754, 15.97], [8.271, 6.466, 16.067], [10.241, 1.061, 13.684]]}, "structure_after_r2SCAN": {"cell_angstrom": [10.5, 10.5, 29.0], "elements": "Si Si O O O O Si Si O Si Si Si O O Si O O O O O Si Si Si O Si Si O O Si Si O Si O O O O O Si Si O O O O O O O O O O O Si O Si O O O Si O O O Si O O O O O O O O Si Si O O O O O O O O Hf Hf O Hf Hf O O Hf O O Hf Hf O O O Hf O O O O O O O Hf O O Hf Hf Hf Hf O O Hf Hf O O O Hf Hf O O O O O O Hf O O Hf Hf O O O O Hf O O Hf O O O Hf O Hf O O O In O O In In O In In O O In O O Lu O O O Lu", "tags": "01010001011101111101010101100000111011110001101110110101101000011001101012222211222222211221121212121111111222211221222111212212121221111122111111111111111111111111", "positions_angstrom": [[0.085, 1.847, 6.412], [1.069, 8.194, 9.465], [5.733, 1.923, 9.074], [0.354, 2.269, 12.114], [9.48, 2.924, 5.78], [9.494, 8.159, 6.352], [8.336, 3.964, 6.407], [8.4, 7.676, 15.189], [6.788, 7.422, 6.122], [3.477, 2.27, 11.453], [6.917, 1.793, 10.165], [2.36, 9.871, 11.876], [6.843, 3.628, 5.833], [3.056, 6.254, 11.522], [4.161, 7.46, 11.398], [2.82, 3.493, 12.269], [5.443, 6.789, 12.108], [6.727, 8.735, 12.34], [8.656, 5.58, 6.303], [9.585, 8.685, 15.689], [0.212, 9.227, 6.703], [10.332, 3.671, 11.597], [4.4, 2.756, 8.679], [9.136, 1.512, 15.405], [8.275, 7.118, 6.784], [8.71, 7.584, 9.89], [1.531, 9.069, 10.739], [4.267, 8.167, 5.34], [3.259, 9.254, 6.091], [3.869, 7.798, 8.459], [1.657, 8.867, 5.979], [5.261, 3.991, 6.094], [5.784, 0.649, 14.41], [7.93, 6.662, 10.983], [2.52, 5.262, 13.911], [4.216, 2.88, 5.469], [3.708, 8.886, 12.122], [5.501, 2.11, 13.723], [7.119, 6.978, 12.363], [3.666, 3.076, 10.052], [1.594, 2.156, 5.863], [10.28, 0.24, 6.216], [2.362, 7.375, 8.887], [4.624, 7.847, 9.887], [8.732, 10.445, 12.783], [8.092, 7.309, 8.404], [8.373, 1.584, 9.487], [2.776, 0.83, 11.245], [6.969, 3.204, 11.014], [3.715, 9.208, 7.661], [7.474, 3.815, 12.42], [8.485, 9.105, 10.415], [5.203, 6.975, 6.019], [6.847, 5.226, 12.908], [8.313, 3.641, 7.988], [4.834, 1.879, 12.256], [7.759, 9.858, 11.679], [0.012, 2.103, 8.013], [10.309, 7.248, 9.864], [4.516, 6.73, 7.459], [3.172, 1.799, 6.14], [5.078, 5.465, 5.394], [3.427, 1.845, 7.751], [0.788, 4.976, 11.799], [9.942, 3.672, 10.028], [3.462, 0.288, 5.583], [4.916, 3.97, 7.706], [6.994, 2.803, 13.616], [6.747, 0.485, 11.081], [9.313, 2.744, 8.881], [2.292, 5.043, 12.323], [0.502, 9.185, 8.321], [4.572, 3.312, 14.327], [5.04, 3.768, 21.664], [2.563, 2.012, 23.422], [5.372, 5.517, 23.476], [10.622, 2.01, 23.477], [2.563, 5.515, 23.423], [6.73, 4.523, 18.081], [2.59, 3.657, 15.355], [3.929, 9.014, 21.949], [7.812, 9.016, 23.421], [6.517, 7.263, 23.051], [1.266, 3.76, 23.052], [5.04, 0.265, 21.665], [2.512, 7.265, 21.463], [1.265, 7.261, 23.05], [1.234, 9.012, 19.231], [9.344, 7.274, 18.108], [1.268, 0.26, 23.052], [9.18, 9.013, 21.949], [1.352, 2.266, 18.767], [1.406, 1.89, 15.004], [10.292, 0.262, 21.664], [5.017, 1.872, 17.877], [7.762, 7.261, 21.464], [6.505, 9.123, 19.745], [2.563, 9.012, 23.422], [3.721, 8.916, 19.86], [7.814, 5.516, 23.423], [0.882, 4.101, 16.285], [3.785, 7.395, 17.767], [7.971, 3.619, 19.35], [9.164, 3.696, 17.633], [4.26, 3.747, 18.255], [2.34, 7.235, 19.257], [2.588, 3.815, 19.378], [3.928, 5.517, 21.949], [6.515, 0.263, 23.051], [5.371, 9.013, 23.476], [7.81, 2.013, 23.421], [5.078, 8.942, 18.376], [10.252, 9.034, 17.705], [10.623, 5.511, 23.474], [2.512, 3.764, 21.466], [7.087, 8.79, 15.416], [9.179, 2.01, 21.95], [9.179, 5.512, 21.949], [5.369, 2.017, 23.477], [9.031, 9.118, 19.752], [3.633, 1.931, 19.843], [8.651, 5.502, 19.88], [10.29, 3.759, 21.665], [9.007, 1.9, 19.841], [3.929, 2.016, 21.949], [7.762, 0.263, 21.465], [1.22, 7.45, 17.071], [6.514, 3.765, 23.052], [7.522, 0.446, 15.972], [7.759, 3.765, 21.466], [1.314, 5.433, 18.97], [2.512, 0.266, 21.464], [10.29, 7.262, 21.662], [7.848, 7.377, 19.401], [3.598, 2.195, 16.384], [3.733, 5.657, 19.801], [7.674, 0.302, 19.352], [3.743, 0.154, 17.996], [5.041, 7.265, 21.662], [10.622, 9.011, 23.476], [2.226, 0.397, 19.275], [3.375, 5.262, 16.33], [5.004, 5.551, 17.644], [6.521, 2.044, 19.29], [6.239, 7.172, 18.209], [1.596, 10.073, 13.259], [4.964, 5.376, 14.042], [8.146, 7.235, 13.625], [9.038, 4.033, 12.512], [10.389, 5.642, 17.297], [2.855, 7.34, 15.797], [6.229, 0.002, 17.603], [2.612, 0.416, 15.86], [10.552, 2.171, 16.959], [8.779, 0.071, 17.603], [1.042, 0.184, 17.28], [5.318, 9.055, 14.137], [4.315, 7.256, 14.337], [3.768, 9.322, 15.605], [7.602, 4.155, 16.112], [6.585, 2.201, 16.455], [5.943, 5.397, 15.847], [8.663, 6.164, 15.848], [10.418, 0.913, 13.614]]}, "run_times": ["melt and quench of 2 cells with the learned potential PET-MAD, 64 runs (164 atoms): 2,206 to 5,253 s each on 4 vCPUs (AMD EPYC, Intel Xeon).", "r²SCAN relaxation, 128 runs (164 atoms): 121 to 874 s each on 16 vCPUs (AMD EPYC, Intel Xeon).", "HSE06 single point, 4 runs (164 atoms): 380 to 559 s each on 16 vCPUs (AMD EPYC)."]}